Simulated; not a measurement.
{"formula": "Cs2NaNiCl6", "space_group": "P-3m1", "property": "electric field gradients and quadrupole couplings", "method": {"name": "r²SCAN+U+rVV10 (U = 2.4 eV on Ni)", "program": "our DFT code", "known_error": "In our tests on 74 crystals, none a known magnet or with a U, 83 quadrupole couplings lay typically 10% from the measured ones, but small ones can be far off, and in four salts with nearly degenerate d orbitals Fe's Mössbauer splittings were mostly 1.6 to 3 times too large."}, "notes": ["The gradients are for atoms at rest. Vzz is the tensor's principal value of largest size. A coupling is the size of eQVzz/h, for the isotope's tabulated quadrupole moment Q (Stone, IAEA, INDC(NDS)-0833, 2021).", "The gradient at Ni is less sure than the known error says. In our repeats of gradients over 0.3 × 10²¹ V/m² that passed our other checks, our DFT code's and VASP's sizes differed by over a quarter at 17 of 48 sites of Ni and 12 of 44 of Ir, against 4% of all others.", "The gradients are those of the magnetic state, whose order, uneven filling of the orbitals or slight distortion can give a site a gradient or an asymmetry that the structure's symmetry forbids. Where it makes a site's atoms differ, the largest is given. An NQR line leaves out the hyperfine field of that order, which would split it.", "The remaining notes are on the crystal's structure and ground state.", "r²SCAN+U+rVV10 can choose the wrong magnetic order, or give one to a crystal that really has none."], "caution": "Some of these results are doubtful; see the notes after them.", "structure": {"cell": {"a": 7.039, "c": 6.343}, "sites": [["Cs", "2d", "1/3", "2/3", 0.2515], ["Na", "1a", 0, 0, 0], ["Ni", "1b", 0, 0, 0.5], ["Cl", "6i", 0.1597, 0.8403, 0.7115]], "relaxed_in": "r²SCAN+U+rVV10 (U = 2.4 eV on Ni)", "starting_structure": "a calculated one, made by putting other elements into a structure from the Materials Project or the Crystallography Open Database and relaxing it with the learned potential PET-OMat"}, "values": {"sites": {"Cs": {"Vzz_1e21_V_per_m2": 5.3, "asymmetry": 0.0, "isotope": "133Cs", "quadrupole_coupling_size_MHz": 0.44, "highest_NQR_line_MHz": 0.094}, "Na": {"Vzz_1e21_V_per_m2": -0.46, "asymmetry": 0.0, "isotope": "23Na", "quadrupole_coupling_size_MHz": 1.15, "highest_NQR_line_MHz": 0.575}, "Ni": {"Vzz_1e21_V_per_m2": -0.07, "asymmetry": 0.0, "isotope": "61Ni", "quadrupole_coupling_size_MHz": 0.257, "highest_NQR_line_MHz": 0.129}, "Cl": {"Vzz_1e21_V_per_m2": 17.0, "asymmetry": 0.08, "Vzz_axis": "towards a neighbouring Ni", "isotope": "35Cl", "quadrupole_coupling_size_MHz": 33.5, "highest_NQR_line_MHz": 16.8}}}, "ground_state": {"method": "r²SCAN+U+rVV10", "program": "our DFT code", "energy_above_hull_meV_per_atom": 68, "magnetic_order": "ferromagnetic", "kind_of_order_is_decided_in_this_method": false}, "notes_on_the_results": {"notes": ["Among the atoms of Cl, Vzz lies along 3 different directions.", "By Löwdin's projections, Cl's p orbital along the axis of Vzz holds 1.67 electrons, and the two across it 1.90 each on average. These counts move charge from anions to cations, so they compare only between sites with like neighbours, and to about 0.03 electron. In our tests such counts followed large changes of a gradient, but not always those of about 10%.", "At Cs, Na and Ni, a coarser mesh of k-points may change the gradient by up to a quarter, or by 0.04 × 10²¹ V/m² where it is small.", "The remaining notes are on the crystal's structure and ground state.", "The magnetic order is undecided, since the lowest states are too close to rank with confidence.", "The electrons with a U may settle in several states, and this is the lowest that a search found in this cell.", "The crystal comes out as a metal with its U, which suits insulators: a U favours moments, and an order of charges or orbitals that would open a gap can be missed."]}, "run_times": {"this_property": ["Our DFT code, r²SCAN+U+rVV10 single point with electric field gradients, 2 runs (10 atoms, spin-polarised): 58 s (810 k-points) and 2.2 min (1,440 k-points) on 16 vCPUs (Intel Xeon).", "Our DFT code, r²SCAN+U+rVV10 single point (10 atoms, 384 k-points, spin-polarised): 46 s on 16 vCPUs (Intel Xeon).", "Together these used 63 vCPU-minutes."]}}